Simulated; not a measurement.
{"formula": "Ba2SrReO6", "space_group": "R-3", "property": "refractive index and optical absorption", "method": {"name": "r²SCAN by independent particles, moved to HSE06's gap, without excitons, local fields, phonons or spin–orbit coupling", "program": "dft", "known_error": "In our test on PbTe, whose gap spin–orbit coupling nearly closes, this method falsely made it a solar cell of 28% efficiency."}, "notes": ["Spin–orbit coupling, which is left out, may change the gap and this spectrum.", "The onsets share the error of HSE06's gap. In our one test on a magnet of a 4d or 5d metal HSE06's gap was about 2 eV wider than the measured one, and in 44 magnetic insulators of 3d metals it missed by 0.7 eV on average.", "Coordinates of k are in the reciprocal axes of the conventional cell.", "The remaining notes are on the crystal's structure and ground state.", "The ground state's two gaps alone don't show whether spin–orbit coupling has inverted the bands.", "The magnetic orders were compared without spin–orbit coupling, which is strong on Re, and can change which is lowest.", "r²SCAN can choose the wrong magnetic order, or give one to a crystal that really has none."], "caution": "Some of these results are doubtful; see the notes after them.", "structure": {"cell": {"a": 6.116, "c": 14.531}, "sites": [["Ba", "6c", 0, 0, 0.2523], ["Sr", "3a", 0, 0, 0], ["Re", "3b", 0, 0, 0.5], ["O", "18f", 0.0415, 0.4635, 0.2414]], "relaxed_in": "r²SCAN", "starting_structure": "a calculated one, made by putting other elements into a structure from the Materials Project or the Crystallography Open Database and relaxing it with the learned potential PET-OMat"}, "values": {"refractive_index_at_long_wavelengths": 2.77, "electronic_permittivity": 7.67, "refractive_index_at_589_nm": 0.25, "refractive_index_at_589_nm_by_polarisation": {"across c": 0.36, "along c": 0.02}, "birefringence_at_long_wavelengths": 0.301, "birefringence_at_589_nm": 0.344, "abbe_number": null, "onset_of_direct_absorption_at_1_per_μm_eV": 1.41, "onset_above_band_gap_eV": 0.11, "onset_of_direct_absorption_at_10_per_μm_eV": 1.42, "direct_absorption_at_589_nm_per_μm": null, "efficiency_of_an_ideal_solar_cell_0.5_μm_thick_by_direct_absorption_percent": 18.5}, "ground_state": {"method": "r²SCAN", "program": "dft", "energy_above_hull_meV_per_atom": 0, "magnetic_order": "ferromagnetic"}, "notes_on_the_results": {"notes": ["Spin–orbit coupling takes much of r²SCAN's gap, so this spectrum, which lacks it, may be far from the real one.", "Every transition is moved up by 1.17 eV, which makes the least direct gap 1.41 eV, as in HSE06. The band gap in HSE06 is 1.30 eV, and without phonons nothing is absorbed between the two.", "The transition across r²SCAN's least direct gap, at a point near k = (0.27, 0.11, 0.12), is weak: its Kane energy 2|p|²/m is 0.11 eV, as a mean over polarisations (0.03 across c and 0.26 along c). No transition at that point up to 3.0 eV higher has a mean Kane energy of 1 eV. But absorption is strong just above that gap, so the transition across the least direct gap doesn't describe the edge.", "Up to 8 eV, the mean ε₂, smoothed by 0.1 eV, has peaks of 23 at 1.6 eV and 6.8 at 5.2 eV.", "Light of 589 nm lies above the direct gap, so the index there is the real part of a complex one, which we haven't tested and which can change fast with the wavelength. The mean index rises by 1.2725 from 656 to 486 nm, for an Abbe number of -0.6, which doesn't count, since the crystal absorbs at or near those wavelengths.", "The mean indices, the absorption, its onsets and the efficiency are from n and k averaged over the three principal polarisations, whose permittivities are the eigenvalues of the complex tensor. The electronic permittivity is the mean of those eigenvalues in the static limit, and so needn't be the mean index squared. At 589 nm the three polarisations have indices of 0.02, 0.35 and 0.37, and coefficients 4πk/λ of 24, 1.8 and 1.7 per μm. Where the polarisations differ much, a real film or powder can be far from their mean, depending on its grains' size and orientation. For the first polarisation, ε₁ is negative, and a flat face would reflect 96% of the light, so the coefficient says how fast light dies away inside the crystal, and not how much of a beam is absorbed. No mean absorption is given at that wavelength, since at least one polarisation both absorbs and has a negative ε₁, with a reflectance of over 90%, so its coefficient is no fair measure of its absorption. Strong transitions at lower photon energies push at least one polarisation's ε₁ near or below zero there. Local fields and those transitions' lifetimes would move and weaken that resonance, so the values at this wavelength are only rough.", "Sunlight (AM1.5G) offers 35.9 mA/cm² above the band gap of 1.30 eV, of which a film 500 nm thick on a mirror, with no reflection at its front, absorbs 20.4 by direct transitions. With only the radiative loss of a perfect absorber with that gap, a film's efficiency would be 18.5%. That is as uncertain as the absorption near the edge.", "At photon energies where a polarisation has a negative ε₁ and an ε₂ under 0.05, it reflects light and hardly absorbs it, so its k counts as zero in the absorption, the onsets and the efficiency. That holds for a uniform film, and for these smeared lines, which have no far tails. Lines with tails could absorb much of that light, and so could a film of very fine grains, unless all three ε₁ are negative. Counting that k would raise the efficiency from 18.5 to 20.0%.", "The shift exceeds the gap that it corrects, so the strength of the absorption near the edge is uncertain. Where that absorption is strong, the index is uncertain too, even at long wavelengths. In a magnet one shift for all transitions is crude, and those within an ion's own shell, which colour many such crystals, are missing. If p, d or f levels of Re form a band edge, spin–orbit coupling mixes them, which can brighten a weak or forbidden transition, though not one that parity forbids.", "HSE06 can hold up moments and open a false gap in a compound of a 4d or 5d metal that is really a metal, as many ruthenates and molybdates are.", "The remaining notes are on the crystal's structure and ground state.", "The crystal's relaxation began in space group C2/m with 10 atoms in the primitive cell, and didn't keep that symmetry, though it ended within 0.03 Å of some that it had lacked.", "Without a U, the gap in r²SCAN of a compound with moments on an open d shell can be several times too narrow."]}, "run_times": {"this_property": ["HSE06 single point with band energies (10 atoms, 60 k-points, bands at 15 k-points, spin-polarised): 49 s on 16 vCPUs (AMD EPYC).", "r²SCAN single point with independent-particle optics (10 atoms, 252 k-points, 94 bands, k·p interpolation between the k-points, spin-polarised): 36 s on 16 vCPUs (AMD EPYC).", "r²SCAN single point with independent-particle optics (10 atoms, 252 k-points, 1 k-point for the optics, 33 empty bands, spin-polarised): 34 s on 16 vCPUs (AMD EPYC).", "Together these used 32 vCPU-minutes."]}}